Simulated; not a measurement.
{"formula": "Sr2ZrO4", "space_group": "Pbam", "property": "infrared spectrum", "method": {"name": "r²SCAN, from the harmonic vibrations at Γ and the Born charges", "program": "dft", "known_error": "In our tests of r²SCAN on 200 measured infrared and Raman lines of 41 crystals, half of the frequencies were within 1.6% and nine in ten within 7%, soft ones worst, but no intensity was compared with a measurement."}, "notes": ["By symmetry, the optical modes are 6Ag + 6B1g + 3B2g + 3B3g, seen in Raman spectra alone; 3B1u + 7B2u + 7B3u, seen in infrared spectra alone; and 4Au, seen in neither.", "The lines are at their harmonic, transverse frequencies. Stability away from Γ wasn't calculated. Intensities are areas, averaged over directions and for a mole of the formula as it's written. A relative one has the largest as 100, and is null where symmetry forbids the line. Brackets give the direction of the field that is absorbed. Only the main shares of the kinetic energy are given. A line with no motion named may still stretch bonds.", "The remaining notes are on the crystal's structure and ground state.", "The gap in r²SCAN is typically 20 to 30% too narrow, by our tests."], "caution": "The crystal's structure or ground state is in some doubt; see the notes after the results.", "structure": {"cell": {"a": 6.052, "b": 10.252, "c": 3.381}, "sites": [["Sr", "4g", 0.0669, 0.3204, 0], ["Zr", "2b", 0, 0, 0.5], ["O", "4g", 0.2146, 0.0458, 0], ["O", "4h", 0.1322, 0.8139, 0.5]], "relaxed_in": "r²SCAN", "starting_structure": "a calculated one from the Open Quantum Materials Database"}, "values": {"infrared_active_lines": 17, "strongest_line_cm-1": 219, "its_intensity_km_per_mol": 1616, "total_intensity_km_per_mol": 5895, "highest_polar_longitudinal_frequency_cm-1": 629, "lines": [{"frequency_cm-1": 77, "symmetry": "Au", "relative_intensity": null, "raman_active": false, "kinetic_energy": "Zr 99%"}, {"frequency_cm-1": 92, "symmetry": "B1u (∥ c)", "relative_intensity": 31, "raman_active": false, "kinetic_energy": "Zr 72%, Sr 21%"}, {"frequency_cm-1": 98, "symmetry": "B2g", "relative_intensity": null, "raman_active": true, "kinetic_energy": "Sr 93%"}, {"frequency_cm-1": 104, "symmetry": "Ag", "relative_intensity": null, "raman_active": true, "kinetic_energy": "Sr 87%"}, {"frequency_cm-1": 106, "symmetry": "B2u (∥ b)", "relative_intensity": 2, "raman_active": false, "kinetic_energy": "Zr 50%, O 26%, Sr 24%"}, {"frequency_cm-1": 112, "symmetry": "B3u (∥ a)", "relative_intensity": 0, "raman_active": false, "kinetic_energy": "Sr 89%"}, {"frequency_cm-1": 123, "symmetry": "B3g", "relative_intensity": null, "raman_active": true, "kinetic_energy": "Sr 100%"}, {"frequency_cm-1": 125, "symmetry": "Au", "relative_intensity": null, "raman_active": false, "kinetic_energy": "Sr 99%"}, {"frequency_cm-1": 151, "symmetry": "Ag", "relative_intensity": null, "raman_active": true, "kinetic_energy": "Sr 93%"}, {"frequency_cm-1": 151, "symmetry": "B3u (∥ a)", "relative_intensity": 2, "raman_active": false, "kinetic_energy": "Zr 63%, O 33%"}, {"frequency_cm-1": 158, "symmetry": "B1g", "relative_intensity": null, "raman_active": true, "kinetic_energy": "Sr 91%"}, {"frequency_cm-1": 181, "symmetry": "B2u (∥ b)", "relative_intensity": 17, "raman_active": false, "kinetic_energy": "Sr 41%, Zr 35%, O 24%"}, {"frequency_cm-1": 197, "symmetry": "B3u (∥ a)", "relative_intensity": 13, "raman_active": false, "kinetic_energy": "Sr 46%, Zr 35%, O 18%"}, {"frequency_cm-1": 212, "symmetry": "Au", "relative_intensity": null, "raman_active": false, "kinetic_energy": "O 99%", "motion": "stretches Zr–O"}, {"frequency_cm-1": 217, "symmetry": "B1g", "relative_intensity": null, "raman_active": true, "kinetic_energy": "Sr 96%"}, {"frequency_cm-1": 219, "symmetry": "B1u (∥ c)", "relative_intensity": 100, "raman_active": false, "kinetic_energy": "O 80%, Sr 20%", "motion": "stretches Zr–O"}, {"frequency_cm-1": 222, "symmetry": "B2u (∥ b)", "relative_intensity": 8, "raman_active": false, "kinetic_energy": "Sr 71%, O 20%"}, {"frequency_cm-1": 246, "symmetry": "Ag", "relative_intensity": null, "raman_active": true, "kinetic_energy": "O 83%, Sr 17%"}, {"frequency_cm-1": 266, "symmetry": "B1g", "relative_intensity": null, "raman_active": true, "kinetic_energy": "O 90%"}, {"frequency_cm-1": 310, "symmetry": "B3u (∥ a)", "relative_intensity": 18, "raman_active": false, "kinetic_energy": "O 94%"}, {"frequency_cm-1": 343, "symmetry": "B3g", "relative_intensity": null, "raman_active": true, "kinetic_energy": "O 100%", "motion": "stretches Zr–O"}, {"frequency_cm-1": 352, "symmetry": "B2g", "relative_intensity": null, "raman_active": true, "kinetic_energy": "O 100%", "motion": "stretches Zr–O"}, {"frequency_cm-1": 359, "symmetry": "Au", "relative_intensity": null, "raman_active": false, "kinetic_energy": "O 100%"}, {"frequency_cm-1": 360, "symmetry": "B2g", "relative_intensity": null, "raman_active": true, "kinetic_energy": "O 93%"}, {"frequency_cm-1": 360, "symmetry": "B1u (∥ c)", "relative_intensity": 10, "raman_active": false, "kinetic_energy": "O 95%"}, {"frequency_cm-1": 361, "symmetry": "B2u (∥ b)", "relative_intensity": 38, "raman_active": false, "kinetic_energy": "O 48%, Zr 44%"}, {"frequency_cm-1": 364, "symmetry": "B3u (∥ a)", "relative_intensity": 53, "raman_active": false, "kinetic_energy": "O 63%, Zr 37%", "motion": "stretches Zr–O"}, {"frequency_cm-1": 365, "symmetry": "Ag", "relative_intensity": null, "raman_active": true, "kinetic_energy": "O 97%"}, {"frequency_cm-1": 368, "symmetry": "B2u (∥ b)", "relative_intensity": 28, "raman_active": false, "kinetic_energy": "O 77%, Zr 22%", "motion": "stretches Zr–O"}, {"frequency_cm-1": 370, "symmetry": "B3g", "relative_intensity": null, "raman_active": true, "kinetic_energy": "O 100%"}, {"frequency_cm-1": 392, "symmetry": "B3u (∥ a)", "relative_intensity": 16, "raman_active": false, "kinetic_energy": "O 94%"}, {"frequency_cm-1": 436, "symmetry": "B2u (∥ b)", "relative_intensity": 0, "raman_active": false, "kinetic_energy": "O 94%"}, {"frequency_cm-1": 453, "symmetry": "B1g", "relative_intensity": null, "raman_active": true, "kinetic_energy": "O 99%"}, {"frequency_cm-1": 461, "symmetry": "B2u (∥ b)", "relative_intensity": 29, "raman_active": false, "kinetic_energy": "O 91%", "motion": "stretches Zr–O"}, {"frequency_cm-1": 472, "symmetry": "Ag", "relative_intensity": null, "raman_active": true, "kinetic_energy": "O 100%", "motion": "stretches Zr–O"}, {"frequency_cm-1": 523, "symmetry": "B1g", "relative_intensity": null, "raman_active": true, "kinetic_energy": "O 99%", "motion": "stretches Zr–O"}, {"frequency_cm-1": 587, "symmetry": "B3u (∥ a)", "relative_intensity": 0, "raman_active": false, "kinetic_energy": "O 77%, Zr 22%", "motion": "stretches Zr–O"}, {"frequency_cm-1": 612, "symmetry": "Ag", "relative_intensity": null, "raman_active": true, "kinetic_energy": "O 100%", "motion": "stretches Zr–O"}, {"frequency_cm-1": 631, "symmetry": "B1g", "relative_intensity": null, "raman_active": true, "kinetic_energy": "O 98%", "motion": "stretches Zr–O"}]}, "ground_state": {"method": "r²SCAN", "program": "dft", "energy_above_hull_meV_per_atom": 30, "magnetic_order": "none"}, "notes_on_the_results": {"notes": ["The Born charges, as means over directions and each element's atoms, are 2.47 for Sr, 4.93 for Zr and −2.46 for O.", "The remaining notes are on the crystal's structure and ground state.", "Another structure of this formula, one built by analogy in space group P4_2/ncm, lies 15 meV per atom below the crystal."]}, "run_times": {"this_property": ["r²SCAN DFPT Γ-point phonons, permittivity and Born charges with their ground state (14 atoms, 48 k-points, further k-points of its own for the field's response): 21 s on 16 vCPUs (AMD EPYC)."]}}